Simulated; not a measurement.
{"formula": "YPt2AlSi", "space_group": "P4/nmm", "property": "plasma frequency and Fermi velocity", "method": {"name": "r²SCAN", "program": "The DFT code and BoltzTraP2 26.3.1", "known_error": "In our tests on 28 metals, its plasma frequencies missed the measured ones by 13% in the median and were mostly too high, most of all in the magnets Fe and FeSn, at 1.7 and 2.6 times the measured."}, "notes": ["BoltzTraP2 interpolated the bands from 1887 irreducible k-points. The sums over the Fermi surface are at 300 K, without spin–orbit coupling. The plasma frequency is Drude's, unscreened. All electrons are taken to have one mean free path λ, which isn't calculated. Correlations that make electrons heavier are left out."], "values": {"plasma_frequency_eV": 4.92, "rms_fermi_velocity_1e5_m_per_s": 5.6, "resistivity_times_mean_free_path_1e-16_ohm_m2": 12.1, "lowest_plasma_frequency_eV": 3.92, "highest_plasma_frequency_eV": 5.35, "resistivity_times_mean_free_path_along_best_axis_1e-16_ohm_m2": 9.93, "resistivity_times_mean_free_path_along_worst_axis_1e-16_ohm_m2": 21.1}, "structure": {"origin_choice": 2, "cell": {"a": 4.148, "c": 10.272}, "sites": [["Y", "2c", 0.25, 0.25, 0.2465], ["Pt", "2a", 0.75, 0.25, 0], ["Pt", "2c", 0.25, 0.25, 0.6418], ["Al", "2b", 0.75, 0.25, 0.5], ["Si", "2c", 0.25, 0.25, 0.8698]], "relaxed_in": "r²SCAN", "starting_structure": "a calculated one from the Open Quantum Materials Database"}, "ground_state": {"method": "r²SCAN", "program": "dft", "energy_above_hull_meV_per_atom": 4, "magnetic_order": "none"}, "notes_on_the_results": {"notes": ["The plasma frequency is 5.35 eV in the ab plane and 3.92 along c, with a root mean square of 4.92. On their own k-mesh, these sums have 0.52 states per eV and atom at the Fermi level.", "The resistivity times λ is 9.93 × 10⁻¹⁶ Ω m² in the ab plane and 21.1 along c, with a harmonic mean of 12.1."]}, "run_times": {"this_property": ["r²SCAN single point with band energies (10 atoms, 256 k-points, bands at 50 k-points): 17 s on 4 vCPUs (AMD EPYC).", "r²SCAN single point with band energies, 9 runs (10 atoms, 256 k-points): from 7 s (bands at 126 k-points) to 20 s (bands at 943 k-points) on 16 vCPUs (AMD EPYC), summing to 2.0 min.", "BoltzTraP2, band interpolation and Boltzmann transport, 5 runs (10 atoms, 8 bands): from 4 s (50 irreducible k-points) to 30 s (1,887 irreducible k-points) on 4 vCPUs (AMD EPYC), summing to 50 s.", "Together these used 37 vCPU-minutes."]}}